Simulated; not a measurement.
{"formula": "In4SnS8", "space_group": "R3m", "property": "Seebeck coefficient against doping and temperature", "of": {"carriers": "electrons"}, "method": {"name": "Boltzmann equation at a constant relaxation time, on r²SCAN's bands with spin–orbit coupling", "program": "The DFT code and BoltzTraP2 26.3.1", "known_error": "In our tests on 18 doped crystals with gaps under 1 eV in r²SCAN, it missed 76 measured coefficients by 24 μV/K in the median, and nine in ten by under 100."}, "notes": ["BoltzTraP2 interpolated the bands from 200 k-points that symmetry leaves distinct, and misses further points near the edges by about 2 meV.", "Each mass is that of one parabolic band with as many electrons and the same conductivity or Seebeck coefficient. Those are of the electrons alone, and count the undoped crystal's own among them.", "The values without an axis are for grains of all orientations side by side.", "While one sign of carrier conducts, the coefficient depends on how the relaxation time changes with energy, and not on its length. The second set of values has scattering in proportion to the density of states, which in doped crystals missed measurements by more, nearly always falling short, and sometimes had the wrong sign.", "The highest power factor is sought among the dopings of 10¹⁷ to 10²¹ per cm³ that give the coefficient the carriers' own sign, and leave the Fermi level within 0.5 eV of the gap.", "Doping only moves the Fermi level in the static crystal's bands, which is crude at 10²¹ per cm³. Phonon drag and polarons are left out, and whether the crystal can be so doped or so heated isn't calculated."], "caution": "Some of these results are doubtful; see the notes after them.", "structure": {"cell": {"a": 7.594, "c": 18.581}, "sites": [["In", "3a", 0, 0, 0], ["In", "9b", 0.1541, 0.8459, 0.4657], ["Sn", "3a", 0, 0, 0.6203], ["S", "3a", 0, 0, 0.3831], ["S", "3a", 0, 0, 0.8668], ["S", "9b", 0.1543, 0.8457, 0.7147], ["S", "9b", 0.1715, 0.8285, 0.2159]], "relaxed_in": "r²SCAN", "starting_structure": "a calculated one from the Materials Project"}, "values": {"net_doping_per_cm3": [1e+18, 1e+19, 1e+20, 1e+21], "seebeck_coefficient_microvolt_per_K": {"300 K": [-262, -100, -28, null], "600 K": [-354, -172, -57, null], "900 K": [-337, -222, -85, null]}, "seebeck_coefficient_with_scattering_by_density_of_states_microvolt_per_K": {"300 K": [-209, -61, -6, null], "600 K": [-294, -117, -14, null], "900 K": [-298, -159, -27, null]}, "seebeck_coefficient_by_axis_microvolt_per_K": {"a": {"300 K": [-262, -101, -29, null], "600 K": [-355, -173, -58, null], "900 K": [-343, -224, -87, null]}, "c": {"300 K": [-260, -98, -26, null], "600 K": [-350, -168, -53, null], "900 K": [-320, -216, -80, null]}}, "conductivity_over_relaxation_time_1e18_per_ohm_m_s": {"300 K": [0.16, 1.5, 10, null], "600 K": [0.15, 1.4, 10, null], "900 K": [0.24, 1.3, 9.8, null]}, "conductivity_over_relaxation_time_by_axis_1e18_per_ohm_m_s": {"a": {"300 K": [0.18, 1.6, 12, null], "600 K": [0.16, 1.5, 11, null], "900 K": [0.27, 1.4, 11, null]}, "c": {"300 K": [0.14, 1.2, 7.8, null], "600 K": [0.12, 1.1, 7.6, null], "900 K": [0.2, 1.0, 7.3, null]}}, "undoped_seebeck_coefficient_microvolt_per_K": {"600 K": -515, "900 K": -338}, "undoped_seebeck_coefficient_with_scattering_by_density_of_states_microvolt_per_K": {"600 K": -539, "900 K": -332}, "undoped_seebeck_coefficient_by_axis_microvolt_per_K": {"a": {"600 K": -537, "900 K": -350}, "c": {"600 K": -458, "900 K": -308}}, "undoped_conductivity_over_relaxation_time_1e18_per_ohm_m_s": {"600 K": 0.0089, "900 K": 0.17}, "undoped_conductivity_over_relaxation_time_by_axis_1e18_per_ohm_m_s": {"a": {"600 K": 0.0096, "900 K": 0.18}, "c": {"600 K": 0.0076, "900 K": 0.14}}, "undoped_carriers_of_each_sign_per_cm3": {"600 K": 5.7e+16, "900 K": 1.2e+18}, "fermi_level_above_the_conduction_band_bottom_eV": {"300 K": [-0.01, 0.09, 0.37, null], "600 K": [-0.08, 0.07, 0.36, null], "900 K": [-0.13, 0.02, 0.34, null]}, "conductivity_mass_in_electron_masses": {"300 K": [0.17, 0.19, 0.27, null], "600 K": [0.19, 0.2, 0.28, null], "900 K": [0.21, 0.22, 0.29, null]}, "seebeck_mass_in_electron_masses": {"300 K": [0.16, 0.17, 0.2, null], "600 K": [0.17, 0.17, 0.21, null], "900 K": [0.18, 0.18, 0.22, null]}, "highest_power_factor_over_relaxation_time_1e10_W_per_m_K2_s": {"300 K": 1.6, "600 K": 4.3, "900 K": 7.7}, "doping_at_that_power_factor_per_cm3": {"300 K": 6e+18, "600 K": 2e+19, "900 K": 4e+19}, "seebeck_coefficient_at_that_power_factor_microvolt_per_K": {"300 K": -131, "600 K": -136, "900 K": -134}, "gap_of_these_bands_eV": 0.77}, "ground_state": {"method": "r²SCAN", "program": "dft", "energy_above_hull_meV_per_atom": 19, "magnetic_order": "none"}, "notes_on_the_results": {"notes": ["The undoped crystal's own electrons and holes change the coefficient by 10 μV/K or more up to 10¹⁸ per cm³ at 900 K, and the second set's often at heavier doping and lower temperature too. Those values hang on the gap, and on giving electrons and holes the same relaxation time. r²SCAN usually makes a gap too narrow. HSE06 gives these bands a gap of 1.26 eV.", "The bands have a gap of 0.77 eV, against a gap of 0.78 eV without spin–orbit coupling.", "Within 0.3 eV of their bottom, the conduction bands have minima at Γ (one valley).", "The undoped values hang on the gap, and the coefficient above all on the assumption that electrons and holes have the same relaxation time. At 600 K they hold only for a perfect crystal, since a real one's defects can outnumber so few carriers. At 300 K the gap is too wide for the sums to give them.", "A null Seebeck coefficient at one doping is where the Fermi level would lie over 0.5 eV beyond the gap, which wasn't calculated.", "The remaining notes are on the crystal's structure and ground state.", "At its size, the gap in r²SCAN is typically 20 to 40% too narrow, by our tests, and can be under half the real one."]}, "run_times": {"this_property": ["r²SCAN+SOC single point with band energies, 4 runs (13 atoms, 4×4×4 k-mesh): from 13 s (bands at 8 k-points) to 53 s (bands at 119 k-points) on 16 vCPUs, summing to 2.0 min.", "BoltzTraP2, band interpolation and Boltzmann transport (13 atoms, 26 bands, 200 irreducible k-points): 11 s on 4 vCPUs (Intel Xeon).", "BoltzTraP2, band interpolation and search for valleys (13 atoms, 26 bands, 200 irreducible k-points): 10 s on 4 vCPUs (Intel Xeon).", "Together these used 34 vCPU-minutes."]}}